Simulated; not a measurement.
{"formula": "Ca3Fe5Sn3O16", "space_group": "Pm", "property": "relaxed structure and formation energy", "method": {"name": "r²SCAN+U (U = 2.5 eV on Fe)", "program": "dft", "known_error": "On oxides and halides with a U in our tests, it missed measured formation enthalpies by 0.03 eV per atom and volumes by 1% on average. Its competing phases and elements may have used any of our builds. Put on one zero, their energies agreed within 0.13 meV per atom in nine of ten, but about one magnetic run in fifty ended in another state."}, "notes": ["A learned potential took the relaxation's first steps, and DFT finished it. No distortion of lower symmetry was looked for, except any that an order of spins or orbitals brings, so the crystal may be unstable against one.", "The values with spin–orbit coupling rest on a further run, with no atom moved and the spins started along c. All the others leave it out.", "The hull is built from a list of measured and predicted phases of these elements, in the same method. Most of those were relaxed by a learned potential and then loosely by DFT, which in a few left the potential's cell as it was.", "The energies of the metals with a U, and of O₂, F₂ and Cl₂, each have a shift that is fitted to measured formation enthalpies.", "The states at the Fermi level are averaged over about 0.1 eV.", "A label such as Ca1 counts that element's sites, in the structure's order.", "The formation energy is relative to fcc Ca, Fe's fitted energy, grey Sn and O₂'s fitted energy.", "r²SCAN+U can choose the wrong magnetic order, or give one to a crystal that really has none."], "caution": "Some of these results are doubtful; see the notes after them.", "values": {"formation_energy_eV_per_atom": -2.116, "energy_above_hull_meV_per_atom": 65, "band_gap_eV": 0.0, "states_at_fermi_level_per_eV_per_atom": 0.06, "unenhanced_sommerfeld_coefficient_mJ_per_K2_per_mol_of_atoms": 0.13, "density_g_per_cm3": 5.36, "volume_Å3_per_atom": 11.6, "magnetic_order": "antiferromagnetic", "kind_of_order_is_decided_in_this_method": false, "net_moment_μB_per_formula_unit": 0.0, "formation_energy_with_spin_orbit_eV_per_atom": -2.113, "band_gap_with_spin_orbit_eV": 0.0, "states_at_fermi_level_with_spin_orbit_per_eV_per_atom": 0.06, "dimensions_of_bonding": 3, "is_polar": true, "nearest_neighbours_Å": {"Fe–O": 1.97, "Sn–O": 2.02, "Ca–O": 2.35}, "neighbours": {"Ca1, Ca2 and Ca3": "8 O at 2.35 to 2.66 Å [more O from 3.15 Å]", "Fe1 and Fe3": "6 O at 1.97 to 2.17 Å [FeO₆ octahedron, angles 80 to 105°]", "Fe2, Fe4 and Fe5": "6 O at 2.00 to 2.13 Å [FeO₆ octahedron, angles 81 to 101°]", "Sn1, Sn2 and Sn3": "6 O at 2.02 to 2.18 Å [SnO₆ octahedron, angles 80 to 102°]", "O1, O7 and O8": "1 Fe at 2.05 to 2.12 Å, 2 Sn at 2.10 to 2.18 Å and 2 Ca at 2.42 to 2.66 Å", "O2, O11 and O16": "3 Fe at 2.00 to 2.13 Å and 2 Ca at 2.35 to 2.46 Å", "O3": "3 Fe (1 at 1.97 and 2 at 2.01 Å) and 2 Ca at 2.55 and 2.57 Å", "O4, O5 and O6": "1 Fe at 2.01 to 2.05 Å and 2 Sn at 2.02 to 2.04 Å", "O9, O12, O13 and O15": "1 Sn at 2.05 to 2.12 Å, 2 Fe at 2.12 to 2.17 Å and 2 Ca at 2.35 to 2.50 Å", "O10 and O14": "2 Fe at 2.01 to 2.02 Å, 1 Sn at 2.04 to 2.06 Å and 1 Ca at 2.41 to 2.49 Å"}, "shortest_distances_of_other_pairs_Å": {"Ca–Fe": 2.98, "Ca–Ca": 3.1, "Fe–Fe": 3.1, "Sn–Sn": 3.1, "Fe–Sn": 3.13, "Ca–Sn": 3.13}, "lowest_mixture_of_other_formulas": [{"formula": "CaSnO3", "space_group": "Pnma", "share_of_atoms": 0.556, "formation_energy_eV_per_atom": -2.589, "structure_is_from": "the Materials Project"}, {"formula": "Fe3O4", "space_group": "Imma", "share_of_atoms": 0.259, "formation_energy_eV_per_atom": -1.65, "structure_is_from": "the Materials Project"}, {"formula": "Fe2O3", "space_group": "R-3c", "share_of_atoms": 0.185, "formation_energy_eV_per_atom": -1.703, "structure_is_from": "the Materials Project"}], "energy_above_that_mixture_meV_per_atom": 65}, "structure": {"cell": {"a": 9.322, "b": 3.101, "c": 10.839, "beta": 90.24}, "sites": [["Ca", "1a", 0, 0, 0], ["Ca", "1a", 0.4942, 0, 0.1975], ["Ca", "1b", 0.0121, 0.5, 0.4934], ["Fe", "1a", 0.3181, 0, 0.9648], ["Fe", "1a", 0.3255, 0, 0.4462], ["Fe", "1a", 0.8228, 0, 0.2282], ["Fe", "1a", 0.8323, 0, 0.7357], ["Fe", "1b", 0.1669, 0.5, 0.2353], ["Sn", "1b", 0.2042, 0.5, 0.7335], ["Sn", "1b", 0.6625, 0.5, 0.9401], ["Sn", "1b", 0.6783, 0.5, 0.4594], ["O", "1a", 0.0507, 0, 0.6824], ["O", "1a", 0.1278, 0, 0.3653], ["O", "1a", 0.2292, 0, 0.1297], ["O", "1a", 0.3337, 0, 0.7789], ["O", "1a", 0.5411, 0, 0.4853], ["O", "1a", 0.6398, 0, 0.8194], ["O", "1a", 0.7281, 0, 0.0577], ["O", "1a", 0.8325, 0, 0.4187], ["O", "1b", 0.1648, 0.5, 0.9205], ["O", "1b", 0.2613, 0.5, 0.5519], ["O", "1b", 0.3646, 0.5, 0.3216], ["O", "1b", 0.4632, 0.5, 0.019], ["O", "1b", 0.6674, 0.5, 0.27], ["O", "1b", 0.7923, 0.5, 0.6231], ["O", "1b", 0.872, 0.5, 0.8644], ["O", "1b", 0.9641, 0.5, 0.1738]], "relaxed_in": "r²SCAN+U (U = 2.5 eV on Fe)", "before_relaxation": {"source": "a calculated one from the Materials Project", "space_group": "Pm", "cell": {"a": 9.435, "b": 3.136, "c": 10.972, "beta": 90.12}, "sites": [["Ca", "1a", 0, 0, 0], ["Ca", "1a", 0.4939, 0, 0.1951], ["Ca", "1b", 0.0121, 0.5, 0.4907], ["Fe", "1a", 0.3162, 0, 0.9616], ["Fe", "1a", 0.3263, 0, 0.4445], ["Fe", "1a", 0.8212, 0, 0.2281], ["Fe", "1a", 0.8327, 0, 0.7352], ["Fe", "1b", 0.1682, 0.5, 0.2351], ["Sn", "1b", 0.2029, 0.5, 0.7312], ["Sn", "1b", 0.6618, 0.5, 0.939], ["Sn", "1b", 0.6782, 0.5, 0.4595], ["O", "1a", 0.049, 0, 0.6785], ["O", "1a", 0.1297, 0, 0.3638], ["O", "1a", 0.2275, 0, 0.1296], ["O", "1a", 0.3318, 0, 0.7763], ["O", "1a", 0.5404, 0, 0.4857], ["O", "1a", 0.64, 0, 0.8182], ["O", "1a", 0.7263, 0, 0.0578], ["O", "1a", 0.8332, 0, 0.4177], ["O", "1b", 0.1632, 0.5, 0.919], ["O", "1b", 0.2614, 0.5, 0.5487], ["O", "1b", 0.3652, 0.5, 0.3199], ["O", "1b", 0.4612, 0.5, 0.0167], ["O", "1b", 0.6674, 0.5, 0.2696], ["O", "1b", 0.7933, 0.5, 0.6228], ["O", "1b", 0.8719, 0.5, 0.8626], ["O", "1b", 0.9626, 0.5, 0.1743]]}}, "notes_on_the_results": {"notes": ["Through their 8 O, Ca1 and Ca2 each share faces with 2 Ca and 2 Fe, edges with 3 Fe and 2 Sn, and corners with 2 Ca, 6 Fe and 2 Sn. Through its 8 O, Ca3 shares faces with 2 Ca and 2 Sn, edges with 5 Fe, and corners with 4 Fe and 4 Sn. Through its 6 O, each Fe shares faces with 0 to 2 Ca, edges with 0 to 5 Ca, 2 to 4 Fe and 0 to 2 Sn, and corners with 2 to 6 Ca, 0 to 4 Fe (Fe–O–Fe 120 to 130°) and 0 to 4 Sn. Through their 6 O, Sn1 and Sn3 each share a face with 1 Ca, edges with 2 Fe and 2 Sn, and corners with 4 Ca and 4 Fe. Through its 6 O, Sn2 shares edges with 4 Ca, 2 Fe and 2 Sn, and corners with 4 Fe.", "No other structure of this formula was found to lie lower.", "The magnetic order is undecided, since the lowest states are too close to rank with confidence.", "Occupations of the d shells' natural orbitals, out of 1 for each spin, with U = 2.5 eV on Fe: Fe1, majority 1.00 × 3, 0.99 × 2 and minority 0.51, 0.21, 0.15, 0.07, 0.06; Fe2, majority 1.00 × 3, 0.99 × 2 and minority 0.27, 0.26, 0.09, 0.08, 0.07; Fe3, majority 1.00 × 3, 0.99 × 2 and minority 0.58, 0.18, 0.15, 0.06, 0.05; Fe4, majority 1.00 × 3, 0.99 × 2 and minority 0.27, 0.26, 0.09, 0.08, 0.07. Other sites are left out.", "The electrons with a U may settle in several states, and this is the lowest that a search found in this cell.", "Its Fermi level lies about 0.7 eV above a gap of about 1.1 eV, with 2 electrons between them for every 54 atoms.", "The crystal comes out as a metal with its U, which suits insulators: a U favours moments, and an order of charges or orbitals that would open a gap can be missed."]}, "run_times": {"relaxation_and_ground_state": ["The learned potential PET-OMat, first guess at the structure, which DFT may not use (27 atoms): 12 s on 4 vCPUs (AMD EPYC).", "r²SCAN+U single point, 54 runs: from 11 s (27 atoms, 96 k-points, light settings) to 5.4 min (54 atoms, 144 k-points, spin-polarised) on 16 vCPUs, summing to 53 min.", "r²SCAN+U search for the lowest filling of the orbitals, 2 runs (spin-polarised, light settings): 2.8 min (54 atoms, 6 k-points) and 7.8 min (27 atoms, 10 k-points) on 4 vCPUs (AMD EPYC).", "r²SCAN+U relaxation, 3 runs (spin-polarised): from 1.8 min (27 atoms, 120 k-points, 6 steps) to 4.0 min (54 atoms, 60 k-points, 6 steps) on 16 vCPUs (AMD EPYC), summing to 8.1 min.", "r²SCAN+U single point with band energies (54 atoms, 144 k-points, bands at 131 k-points, spin-polarised): 6.9 min on 16 vCPUs (AMD EPYC).", "r²SCAN+U single point with density of states (54 atoms, 36 k-points, 288-point k-mesh for the density of states, spin-polarised): 3.1 min on 16 vCPUs (AMD EPYC).", "r²SCAN+U+SOC single point with density of states (54 atoms, 36 k-points, 288-point k-mesh for the density of states): 11 min on 16 vCPUs (AMD EPYC).", "Together these used 22 vCPU-hours."]}}